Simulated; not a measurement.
{"formula": "SrZrRh", "space_group": "P4/nmm", "property": "relaxed structure and formation energy", "method": {"name": "r²SCAN", "program": "dft", "known_error": "On alloys and other crystals with few anions or none in our tests, it missed measured formation enthalpies by 0.05 eV per atom and volumes by 1.5% on average. Its competing phases and elements may have used any of our builds. Put on one zero, their energies agreed within 0.13 meV per atom in nine of ten, but about one magnetic run in fifty ended in another state."}, "notes": ["A learned potential took the relaxation's first steps, and DFT finished it. No distortion of lower symmetry was looked for, except any that an order of spins or orbitals brings, so the crystal may be unstable against one.", "The hull is built from a list of measured and predicted phases of these elements, in the same method. Most of those were relaxed by a learned potential and then loosely by DFT, which in a few left the potential's cell as it was.", "In our tests the cohesive energies of 22 transition metals missed by 0.4 eV per atom on average, and a compound carries its elements' errors in proportion.", "The states at the Fermi level are averaged over about 0.1 eV.", "Our list of phases has no other structure of this formula, so none was compared."], "values": {"formation_energy_eV_per_atom": -0.478, "energy_above_hull_meV_per_atom": 103, "cohesive_energy_eV_per_atom": 4.79, "band_gap_eV": 0.0, "states_at_fermi_level_per_eV_per_atom": 1.07, "unenhanced_sommerfeld_coefficient_mJ_per_K2_per_mol_of_atoms": 2.53, "density_g_per_cm3": 5.77, "volume_Å3_per_atom": 27.01, "magnetic_order": "none", "dimensions_of_bonding": 3, "is_polar": false, "nearest_neighbours_Å": {"Zr–Rh": 2.67, "Sr–Rh": 3.5}, "neighbours": {"Sr": "5 Rh (1 at 3.50 and 4 at 3.57 Å), 4 Zr at 3.57 Å and 4 Sr at 3.90 Å", "Zr": "4 Rh at 2.67 Å, 4 Zr at 3.28 Å and 4 Sr at 3.57 Å [distorted cuboctahedron]", "Rh": "4 Zr at 2.67 Å and 5 Sr (1 at 3.50 and 4 at 3.57 Å)"}, "lowest_mixture_of_other_formulas": [{"formula": "ZrRh", "space_group": "Pnma", "share_of_atoms": 0.667, "formation_energy_eV_per_atom": -0.871, "structure_is_from": "the Materials Project"}, {"formula": "Sr", "share_of_atoms": 0.333}], "energy_above_that_mixture_meV_per_atom": 103}, "structure": {"origin_choice": 2, "cell": {"a": 4.64, "c": 7.528}, "sites": [["Sr", "2c", 0.25, 0.25, 0.36], ["Zr", "2a", 0.75, 0.25, 0], ["Rh", "2c", 0.25, 0.25, 0.8254]], "relaxed_in": "r²SCAN", "before_relaxation": {"source": "a calculated one from the Alexandria database", "space_group": "P4/nmm", "origin_choice": 2, "cell": {"a": 4.661, "c": 7.527}, "sites": [["Sr", "2c", 0.25, 0.25, 0.36], ["Zr", "2a", 0.75, 0.25, 0], ["Rh", "2c", 0.25, 0.25, 0.8216]]}}, "notes_on_the_results": {"notes": ["The formation energy is relative to fcc Sr (ferromagnetic in r²SCAN, unlike the real metal; the moments lower that metal by about 8 meV per Sr atom), ω-Zr (lower in r²SCAN than its usual form) and fcc Rh.", "No lower state came from starting with parallel or opposed spins. The first, coarse run had moments, which died in the relaxation."]}, "run_times": {"relaxation_and_ground_state": ["The learned potential PET-MAD, first guess at the structure, which DFT may not use (6 atoms): 13 s on 4 vCPUs (AMD EPYC).", "r²SCAN single point, 15 runs: from 7 s (6 atoms, 192 k-points, light settings) to 27 s (6 atoms, 192 k-points, spin-polarised, light settings) on 4 vCPUs (AMD EPYC), summing to 4.1 min.", "r²SCAN single point, 2 runs (12 atoms, spin-polarised, light settings): 10 s (128 k-points) and 18 s (96 k-points) on 16 vCPUs (AMD EPYC).", "r²SCAN relaxation (6 atoms, 216 k-points, spin-polarised, 6 steps): 13 s on 16 vCPUs (AMD EPYC).", "r²SCAN single point with band energies (6 atoms, 294 k-points, bands at 138 k-points): 13 s on 4 vCPUs (AMD EPYC).", "Together these used 29 vCPU-minutes."]}}